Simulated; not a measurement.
{"formula": "AlTi4N3", "space_group": "P6_3/mmc", "property": "the optical frequencies, with the atoms that move in each", "method": {"name": "lattice dynamics at Γ, starting from the crystal as relaxed in vdW-DF3-opt2", "program": "VASP 6.6.1", "run_in": "vdW-DF3-opt2", "as_run": ["VASP calculated the vibrations at Γ from displacements in vdW-DF3-opt2, for the relaxed crystal."], "in_general": "The harmonic frequencies at the zone centre of the primitive cell are calculated in the ground state's own method and magnetic order, for a metal or an insulator. They leave out the longitudinal shift, anharmonicity and the rest of the zone, so they can't show that a crystal is stable. Against 15 or more crystals' measurements, r²SCAN's and HSE06's highest frequency was typically 2 or 3% off, more if soft. Our DFT code gives the force constants, or VASP the forces on displaced atoms, from which our own scripts take them. The scripts impose the crystal's symmetry and the acoustic sum rule, and find the modes."}, "notes": ["VASP calculated the vibrations at Γ from displacements in vdW-DF3-opt2, for the relaxed crystal."], "values": {"lowest_optical_vibration_at_Γ_in_cm⁻¹": 69, "highest_vibration_at_Γ_without_the_longitudinal_shift_in_cm⁻¹": 614}, "structure": {"cell": {"a": 2.975, "c": 23.335}, "sites": [["Al", "2c", "1/3", "2/3", 0.25], ["Ti", "4e", 0, 0, 0.1542], ["Ti", "4f", "1/3", "2/3", 0.0537], ["N", "2a", 0, 0, 0], ["N", "4f", "1/3", "2/3", 0.6055]], "relaxed_in": "vdW-DF3-opt2", "starting_structure": "a measured one from the Crystallography Open Database"}, "notes_on_the_results": {"notes": ["Optical vibrations at Γ in cm⁻¹, each with the element that has the largest share of its kinetic energy: 69 (×2, 81% Ti), 99 (×2, 61% Ti), 105 (81% Ti), 143 (×2, 88% Ti), 155 (66% Ti), 160 (×2, 69% Al), 183 (×2, 64% Al), 213 (×2, 96% Ti), 217 (×2, 77% Ti), 222 (88% Ti), 238 (×2, 95% Ti), 238 (×2, 100% Ti), 276 (51% Al), 331 (62% Al), 345 (96% Ti), 377 (60% Ti), 401 (100% Ti), 409 (87% Ti), 508 (×2, 89% N), 508 (×2, 89% N), 565 (83% N), 566 (83% N), 578 (88% N), 579 (87% N), 584 (×2, 88% N), 585 (×2, 88% N), 595 (×2, 88% N), 597 (×2, 88% N), 606 (94% N), 614 (94% N).", "Each element's frequency in cm⁻¹, if one of its atoms moved in every primitive cell, all in step, with the other atoms held, as a root mean square over sites and directions: Al 223, Ti 273 and N 539. That leaves out the forces between an atom and its own copies, the nearest 3.0 Å away, so an atom that moved alone could be far faster. The root mean square of all the frequencies at Γ, with the three acoustic ones as zero, is 391 cm⁻¹."]}, "run_times": {"this_calculation": ["VASP, vdW-DF3-opt2 forces in one displaced cell for Γ phonons, 12 runs (16 atoms, 867 k-points): 7.9 to 28 min each on 16 vCPUs, summing to 3.7 h."]}}